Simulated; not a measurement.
{"property": "XPS core-level shifts at a defect", "host": "zinc-blende GaP", "formula": "GaP", "space_group": "F-43m", "defect": "an interstitial Ga", "symbol": "Ga_i(+1)", "charge": 1, "series": ["Core-level shifts of the host's atoms around native defects in zinc-blende GaP"], "method": "Every value is calculated by DFT, and not measured, in the plane-wave PAW program VASP 6.6.1. The cell has 216 sites, on a lattice from r²SCAN in our DFT code, with one mean-value k-point, a cutoff of 410 eV, a finer grid for the density than usual and the PAW files Ga_GW and P_GW. The Ga that gets a hole has Ga_d_GW instead, whose d shell is in the valence, both with the hole and without, but not in the relaxation or the table of atoms. The start is the lowest state of this charge in an earlier search of many sites, shapes and spins, in r²SCAN and HSE06. Its relaxation is in the meta-GGA r²SCAN, as a closed shell. That state's bonds, charges and core levels are used to choose at most three atoms, within 5.5 Å of the defect. On that structure, r²SCAN, the screened hybrid HSE06 and the GGA PBEsol give each one's binding energy as the difference of two total energies (ΔSCF), without and with a whole core hole. Its electron leaves the cell, the valence electrons relax, and the atoms and the other core electrons are held. The hole has no spin, and there is no spin–orbit coupling. Such an energy holds a constant of the PAW file, so only its shift is given, from a reference in the same supercell. Our own code aligns each cell with the perfect one by its far atoms' core levels, and takes out the potential of a charged defect's images, as Kumagai and Oba's point charges (Phys. Rev. B 89, 195205) in the crystal's calculated static permittivity. Bader charges are from critic2, with the smooth valence density summed in the whole density's basins, so they can differ from all-electron ones. The warm-ups start from neutral atoms' density, which in a charged cell draws a harmless warning from VASP's mixer (BRMIX).", "definitions": "A positive shift is to a higher binding energy. It's that between two peaks of one sample, with one Fermi level, in the limit of few defects. A defect that moves the Fermi level also moves all the peaks together, which isn't counted. A charged defect's own potential is counted, with no screening by free carriers or by a nearby defect of the other sign. The initial-state part is from the Kohn–Sham core level in the ground state, and the screening part is the rest, which is negative where the electrons screen the hole better than at the reference. The final state is the one that an SCF with a closed shell reached, and there are no satellites, widths or intensities. Few atoms lie beside a dilute defect, so a shift doesn't show that its peak could be seen. A small v is a vacancy.", "lab_check": "This method missed its lab check, whose mark was a mean miss of 25%. On 36 shifts of a host's atom with one or two known bonds changed, r²SCAN's mean miss was 0.63 eV, or 56% of the measured shifts' mean size (59% in HSE06 and 52% in PBEsol). Of the 34 that were measured at 0.3 eV or more, it gave 33 the right sign and 1 almost no shift, but it gave the smaller shift of Si–H in silicon the wrong sign. All are lines of O, C, Si, Ge or As, so no metal's line was checked, and none was measured at a lone defect in a bulk crystal. They are of the same bond at a surface, at an interface or in a film, where its strain, screening and charge differ. Our shift was too large in 13 of the 14 where our defect was charged (mostly O–H), and too small in 15 of the 22 where it was neutral. On 6 shifts between two forms of a guest, mostly in heavily doped or implanted samples, r²SCAN's mean miss was 2.55 eV (89%), with every sign right. Most of that miss is from two shifts in SiO₂ between forms of opposite charge, which it made about 2.5 times too large.", "known_error": "In our tests in r²SCAN, a cell about twice as large moved 35 shifts at 16 charged defects by a mean 0.02 eV (1.5% of their mean size) and at most 0.08, and 12 shifts at 6 neutral ones by a mean 0.04 eV (6%) and at most 0.15, at a deep defect in silicon. A cutoff of 600 eV with harder PAW files for the light elements moved 20 shifts by a mean 0.01 eV (0.7%). Like atoms' core levels in the perfect cells differ by up to 0.04 eV, and mostly by under 0.01, so a shift of under 0.1 eV means little. Searching 47 defects again, with three times the random moves, found a state that was over 0.1 eV lower at 5 of their 154 stable charges (3%), all in oxides.", "notes": ["With one k-point, atoms that should be alike beside a deep defect in silicon can differ in their places and shifts, and the most shifted of them is the one given. This host has shown the same error.", "In our tests on a few gas molecules, the frozen core of this PAW file for P made P 2p shifts about 8% larger than all-electron ΔSCF's in PySCF."], "lines": [{"line": "Ga 2p", "atom": "Ga1", "which": "part of the defect itself, on no site of Ga's own or sharing one", "neighbours_in_r²SCAN": "4 Ga at 2.57 Å and 6 P at 2.75 to 2.76 Å", "Bader_charge_in_r²SCAN_e": 0.4, "against": "the line of Ga in the perfect crystal", "shift_eV": {"r²SCAN": 0.17, "HSE06": 0.16, "PBEsol": 0.15}, "agreement_between_methods": "The three methods agree on the sign. They span 0.02 eV, or 13% of their mean size.", "parts_in_r²SCAN_eV": {"initial_state": 0.24, "screening": -0.07}, "alignment_and_images_included_in_r²SCAN_eV": 0.26, "reference_sites_in_r²SCAN": [{"neighbours": "4 P at 2.36 Å", "Bader_charge_e": 0.8}]}, {"line": "P 2p", "atom": "P6", "which": "of the P at and around the defect, the one with the largest initial-state shift, which is on or near a site of its own, 2.8 Å from the nearest part of the defect", "neighbours_in_r²SCAN": "5 Ga at 2.37 to 2.75 Å", "Bader_charge_in_r²SCAN_e": -0.81, "against": "the line of P in the perfect crystal", "shift_eV": {"r²SCAN": 0.38, "HSE06": 0.4, "PBEsol": 0.37}, "agreement_between_methods": "The three methods agree on the sign. They span 0.03 eV, or 8% of their mean size.", "parts_in_r²SCAN_eV": {"initial_state": 0.53, "screening": -0.15}, "alignment_and_images_included_in_r²SCAN_eV": 0.26, "reference_sites_in_r²SCAN": [{"neighbours": "4 Ga at 2.36 Å", "Bader_charge_e": -0.8}]}, {"line": "Ga 2p", "atom": "Ga5", "which": "of the Ga at and around the defect, the one with the largest initial-state shift, which is bonded to the defect's own Ga", "neighbours_in_r²SCAN": "4 P at 2.30 to 2.46 Å and 1 Ga at 2.57 Å", "Bader_charge_in_r²SCAN_e": 0.76, "against": "the line of Ga in the perfect crystal", "shift_eV": {"r²SCAN": 0.46, "HSE06": 0.49, "PBEsol": 0.43}, "agreement_between_methods": "The three methods agree on the sign. They span 0.06 eV, or 13% of their mean size.", "parts_in_r²SCAN_eV": {"initial_state": 0.55, "screening": -0.09}, "alignment_and_images_included_in_r²SCAN_eV": 0.26, "reference_sites_in_r²SCAN": [{"neighbours": "4 P at 2.36 Å", "Bader_charge_e": 0.8}]}], "structure_in_r²SCAN": {"shape": "One Ga lies between the sites, with 4 Ga at 2.57 Å and 6 P at 2.75 to 2.76 Å.", "largest_force_eV_per_Å": 0.03, "triplet_above_the_closed_shell_at_this_structure_and_k_point_eV": 1.83, "primitive_cell_Å": ["2.7260 -2.7260 0.0000", "-2.7260 0.0000 -2.7260", "2.7260 2.7260 0.0000"], "supercell_matrix": [[-3, -6, -3], [-3, 0, 3], [-3, 0, -3]], "nearest_image_Å": 16.4}, "run_times": ["r²SCAN relaxation in VASP, with core levels and a triplet's single point (217 atoms): 1,664 s on 16 vCPUs (AMD EPYC).", "r²SCAN relaxation of the perfect cell in VASP, with core levels (216 atoms): 505 s on 16 vCPUs (AMD EPYC).", "r²SCAN single point in VASP, and its Bader charges in critic2, 2 runs (216 to 217 atoms): 823 to 1,345 s each on 16 vCPUs (AMD EPYC).", "r²SCAN single points without a core hole and with each, in VASP, from a semilocal warm-up, 5 runs (216 to 217 atoms): 912 to 1,124 s each on 16 vCPUs (AMD EPYC, Intel Xeon).", "HSE06 single point without a core hole, in VASP, from a semilocal warm-up, 5 runs (216 to 217 atoms): 1,531 to 2,144 s each on 16 vCPUs (AMD EPYC, Intel Xeon).", "HSE06 single point with a core hole, in VASP, from a semilocal warm-up, 5 runs (216 to 217 atoms): 1,755 to 2,580 s each on 16 vCPUs (AMD EPYC, Intel Xeon).", "PBEsol single points without a core hole and with each, in VASP, from a semilocal warm-up, 5 runs (216 to 217 atoms): 366 to 544 s each on 16 vCPUs (AMD EPYC, Intel Xeon).", "PBEsol single point without a core hole, in VASP, from a semilocal warm-up (216 atoms): 176 s on 16 vCPUs (Intel Xeon)."]}